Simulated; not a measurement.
{"formula": "Ca3AuSn3Ge2", "space_group": "P-62m", "property": "orbital make-up of the electronic states", "method": {"name": "r²SCAN, with Löwdin's projections of the states", "program": "our DFT code", "known_error": "In our tests on 61 crystals, our DFT code and VASP agreed within 0.05 eV on a centre and 1 point on a share nine times in ten, but another choice of orbitals often changes a share by 10 to 60% of itself, and typically moves a centre by 0.1 eV, or by 0.3 for an early metal's d and 0.7 for a metal's p."}, "notes": ["Our DFT code projects the states on free atoms' orbitals, made orthogonal by Löwdin's method, and our own script averages over energy, so counts and shares are approximate.", "A shell's centre is the mean energy of the middle 80% of its filled states, over all its element's atoms, and its marks are the means around their 10% and 90% points. Its count includes its share of the bonds, so a formally empty shell has one too.", "Energies are from the Fermi level, and states are counted down to −12 eV, or −17 for Sn 5s, Sn 5p, Ge 4s and Ge 4p. A shell may have gaps between its marks, so its centre is a mean and needn't be a level. Weight in a distant band can pull a mark far out, and the centre too.", "Densities of states are of both spins, and are converged to about 5%, except beside narrow peaks and in dips. Those at the Fermi level are averaged over about 0.1 eV, so beside a steep edge they take in its tail.", "The rest of the states lies in shells that aren't named, such as most elements' outer s, or in no orbital, as between the atoms. Most metals' empty p shells aren't projected on, so their neighbours' counts and shares take in part of that weight.", "The empty d shell of Ca is projected on for the shares, and not for the counts.", "The d shell of Ca is wide enough to take in part of the neighbours' states, so its weight at the Fermi level can be too high.", "These states are calculated without spin–orbit coupling, which would split Au 5d and Sn 5p."], "values": {"filled_shells": {"Au 5d": {"electrons_per_atom": 9.7, "centre_eV": -5.29, "lower_mark_eV": -6.2, "upper_mark_eV": -4.2}, "Sn 5s": {"electrons_per_atom": 1.6, "centre_eV": -7.35, "lower_mark_eV": -10.2, "upper_mark_eV": -1.9}, "Sn 5p": {"electrons_per_atom": 3.0, "centre_eV": -3.28, "lower_mark_eV": -7.7, "upper_mark_eV": -0.7}, "Ge 4s": {"electrons_per_atom": 1.6, "centre_eV": -8.38, "lower_mark_eV": -10.3, "upper_mark_eV": -3.2}, "Ge 4p": {"electrons_per_atom": 3.4, "centre_eV": -2.55, "lower_mark_eV": -6.1, "upper_mark_eV": -0.9}}, "states_at_the_fermi_level_per_eV_per_atom": 0.37, "mean_states_per_eV_per_atom_in_ranges_from_the_fermi_level": {"−1.5 to 0 eV": 0.36, "−0.3 to 0 eV": 0.38, "0 to 0.3 eV": 0.39, "0 to 1.5 eV": 0.45}, "shares_at_the_fermi_level_percent": {"Sn 5p": 35, "Ca 3d": 22, "Ge 4p": 17, "Sn 5s": 9, "Ge 4s": 5, "Au 5d": 4, "the rest": 7}, "states_at_the_fermi_level_per_eV_per_atom_of_its_element": {"Ca 3d": 0.25, "Au 5d": 0.14, "Sn 5s": 0.1, "Sn 5p": 0.4, "Ge 4s": 0.078, "Ge 4p": 0.29}}, "structure": {"cell": {"a": 7.598, "c": 4.433}, "sites": [["Ca", "3f", 0.4054, 0, 0], ["Au", "1a", 0, 0, 0], ["Sn", "3g", 0.7467, 0, 0.5], ["Ge", "2d", "1/3", "2/3", 0.5]], "relaxed_in": "r²SCAN", "starting_structure": "a calculated one from the Alexandria database"}, "ground_state": {"method": "r²SCAN", "program": "our DFT code", "energy_above_hull_meV_per_atom": 69, "magnetic_order": "none"}, "notes_on_the_results": {"notes": ["Within 1.5 eV of the Fermi level the density of states, per eV and atom and averaged over about 0.1 eV, is highest (0.61) at +0.90 eV. Within 1.5 eV of the Fermi level it is lowest (0.25) at −0.85 eV."]}, "run_times": {"this_property": ["Our DFT code, r²SCAN single point with density of states, 2 runs (9 atoms, 288 k-points, 1,500-point k-mesh for the density of states): 26 to 31 s each on 16 vCPUs (AMD EPYC).", "Of these, the runs added for the analysis of the shells (methods run: r²SCAN) used 6.9 vCPU-minutes.", "Of these, the runs added for the analysis of the Fermi level (methods run: r²SCAN) used 8.3 vCPU-minutes.", "A calculation may also rest on runs that weren't added for it."]}}